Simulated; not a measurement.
{"formula": "GeS2", "space_group": "P2_1/c", "property": "point defect", "of": {"defect": "Sb on Ge's site", "site": ["Ge", "4e", 0.3399, 0.5026, 0.7045]}, "method": {"name": "r²SCAN+rVV10 supercell at one k-point, searched from several starting structures in PBEsol, corrected for its size, and set against HSE06's band edges", "program": "VASP 6.6.1, with our DFT code for the band edges and the permittivity, and pydefect 0.10.1 for the correction", "known_error": "Twenty donors' levels were 0.15 eV from measured ones on average, but the seven deeper than 0.1 eV were 0.4 off and the worst 1.4; formation energies were 0.5 eV off for Schottky and Frenkel pairs, nearly all in halides, and a like calculation of neutral oxygen vacancies was 0.8 eV off."}, "notes": ["Charges from +1 to −1 were calculated, in a supercell of 96 atoms whose images lie 13.2 Å apart. There, at one mean-value k-point, away from Γ, VASP relaxed twelve defect structures with PBEsol, and then, with r²SCAN+rVV10, the best at each charge that the defect held. A relaxation stops, often at its first step in the second functional, once it is predicted to gain under 4 meV more in the first or 8 meV in the second, and that gain is counted. One that runs out of steps may have up to 50 meV left. The size correction (after Kumagai and Oba) uses a static permittivity of 4.2 to 8.0 by axis. Of three sites it is on the one that is lowest at a charge of +1, by 0.20 and 0.20 eV in PBEsol. Its other charges were started only there, and on another site its levels may differ. Of the four sites that Ge has, only three were calculated.", "The remaining notes are on the crystal's structure and ground state.", "A real form can lie above another if it is made at high pressure or temperature. DFT can also misrank two forms, as r²SCAN puts rutile above anatase, and hcp Co above bcc.", "The gap in r²SCAN+rVV10 is typically 20 to 30% too narrow, by our tests."], "caution": "Some of these results are doubtful; see the notes after them.", "values": {"host_band_gap_eV": 3.47, "stable_charges": [1, 0, -1], "transition_levels": [{"charges": "+1/0", "above_valence_band_eV": 1.59, "below_conduction_band_eV": 1.88}, {"charges": "0/-1", "above_valence_band_eV": 2.04, "below_conduction_band_eV": 1.43}], "formation_energy_with_fermi_level_at_valence_band_top_eV": {"+1": -0.42, "0": 1.16, "-1": 3.2}, "formation_energy_with_fermi_level_in_mid_gap_eV": 1.16, "growth_for_these_energies": {"favours_the_defect": "most", "chemical_potentials_from_elements_at_0_K_eV": {"Sb": -0.8, "Ge": -1.17}, "in_equilibrium_with": ["elemental S", "solid Sb₂S₃ from the Materials Project"]}, "unpaired_electrons": {"+1": 0, "0": 1, "-1": 0}, "capture_of_a_carrier": {"charge_before": 1, "captures": "electron", "zero_phonon_line_eV": 1.88, "relaxation_energy_eV": 0.68, "mean_phonon_energy_meV": 37, "huang_rhys_factor": 18.3, "classical_barrier_to_nonradiative_capture_eV": 0.52, "emission_peak_if_radiative_eV": 1.2, "emission_width_at_300_K_eV": 0.48}}, "structure": {"cell": {"a": 6.719, "b": 16.122, "c": 11.445, "beta": 90.79}, "sites": [["Ge", "4e", 0.1576, 0.1527, 0.279], ["Ge", "4e", 0.1734, 0.6925, 0.7761], ["Ge", "4e", 0.329, 0.1516, 0.7208], ["Ge", "4e", 0.3399, 0.5026, 0.7045], ["S", "4e", 0.0731, 0.1691, 0.5998], ["S", "4e", 0.1686, 0.6772, 0.2133], ["S", "4e", 0.1763, 0.6091, 0.622], ["S", "4e", 0.2213, 0.0364, 0.3779], ["S", "4e", 0.2727, 0.1129, 0.1053], ["S", "4e", 0.3293, 0.2442, 0.8633], ["S", "4e", 0.3332, 0.0257, 0.8006], ["S", "4e", 0.4202, 0.6677, 0.9019]], "relaxed_in": "r²SCAN+rVV10", "starting_structure": "a measured one from the Crystallography Open Database"}, "ground_state": {"method": "r²SCAN+rVV10", "program": "our DFT code", "energy_above_hull_meV_per_atom": 8, "magnetic_order": "none"}, "notes_on_the_results": {"notes": ["Aligned by the mean electrostatic potential, HSE06's valence-band top lies 0.42 eV below r²SCAN+rVV10's, and its conduction-band bottom 0.30 eV above r²SCAN+rVV10's, whose gap is 2.75 eV with the supercell's settings. Unless it is said below, a deep level stays put while those edges move, so its depth changes by that edge's shift.", "At a charge of +1, it has 4 S at 2.38 Å, where Ge had 4 S at 2.23 Å. At a charge of 0, with one unpaired electron and 85% of the atoms' spin on three S and one Sb, it has 4 S at 2.45 to 2.54 Å, where Ge had 4 S at 2.23 Å, and lies 0.3 Å off the site. At a charge of −1, it has 4 S at 2.51 to 2.70 Å, where Ge had 4 S at 2.23 Å, and lies 1.0 Å off the site, and 2 S atoms have moved 0.7 to 0.9 Å off their sites.", "At a charge of +1 the defect can capture an electron from the conduction-band bottom, which frees 1.88 eV. The atoms then move, by 4.8 amu^½ Å in mass-weighted distance, and give 0.68 eV to phonons, so the emission peaks at 1.20 eV. Of that relaxation, 0.08 eV is the correction for the cell's size, mostly for the ions' polarisation beyond it. The motion and its forces are only those within the cell. By the forces that set off that motion, the phonons' mean energy is 37 meV, and so the Huang–Rhys factor is 18. That makes the band 0.38 eV wide at half its height in the cold, and 0.48 eV at 300 K. The two states' parabolas cross 0.52 eV up, which is the classical barrier to capture without light. Any error in HSE06's gap passes into these energies. Stiff modes rule the phonons' mean energy, so the Huang–Rhys factor is a lower bound. The electron is taken from its band's edge, though by this method it first traps itself in this crystal, by perhaps 0.26 eV, which would lower the zero-phonon line by as much. In our tests in GaN, this method's emission peaks were 0.15 to 0.9 eV too low.", "With the Fermi level less than 0.42 eV above the valence-band top, or less than 0.27 eV below the conduction-band bottom, its energy is below zero, so it would form until it had pushed the Fermi level back.", "Only the nearest neighbours are listed, so longer bonds may be left out. HSE06 often makes so wide a gap too narrow, by a few tenths of an eV or, in the widest, by over 2 eV, so levels may lie further from one edge or both than is given, and one just inside the true gap may be missed. The edges' error also passes into the formation energies of charged states, and of those with a shallow or localised carrier.", "The remaining notes are on the crystal's structure and ground state.", "The crystal lies 8 meV per atom above another structure of this formula, a measured one (COD 1528803) in space group I-42d, whose strongest bonds, judged by their lengths, form a three-dimensional network."]}, "run_times": {"this_property": ["Our DFT code, r²SCAN single point, 2 runs (48 atoms): 10 s (8 k-points) and 20 s (36 k-points) on 16 vCPUs (AMD EPYC).", "Our DFT code, r²SCAN single point with band energies, 3 runs (48 atoms): from 15 s (8 k-points, bands at 15 k-points) to 27 s (8 k-points, bands at 37 k-points) on 16 vCPUs (AMD EPYC), summing to 63 s.", "Our DFT code, HSE06 single point with band energies (48 atoms, 4 k-points, bands at 2 k-points): 3.3 min on 32 vCPUs (AMD EPYC).", "Our DFT code, r²SCAN DFPT Γ-point phonons, permittivity and Born charges with their ground state (48 atoms, 16 k-points, 16-point k-mesh for the density and further k-points of its own for the field's response): 8.4 min on 16 vCPUs (AMD EPYC).", "pydefect, finite-size charge corrections, 12 runs: 2 to 3 s each on 4 vCPUs (Intel Xeon), summing to 26 s.", "Its runs, timed or not, include those on the perfect crystal, and any on an element, but not those behind its hull of competing phases."]}}